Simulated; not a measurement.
{"subject": "Diffusion of B along the coincidence interface of Mo(110) with Ta-terminated WC-type TaN(0001)", "series": ["Solutes and the host's own atoms diffusing along the coincidence interface of Mo(110) with Ta-terminated WC-type TaN(0001), in which the moving element changes", "Diffusion of B along interfaces of Mo (bcc), in which the liner or cap changes"], "method": "Plane-wave PAW r²SCAN in our DFT code, at a cutoff of 510 eV, with no spin–orbit coupling, zero-point energy, tunnelling or entropy. The periodic cell has 188 sites and one defect, 7.7 Å from its images. Its size is fixed, as are the atoms at its second interface, 13.5 Å away through the Mo and 11.1 Å on the other side. The perfect crystal's cell has 128 sites, and meshes that are about as dense. A learned potential proposed the defect's forms and the hops between them, some of several atoms at once, from 4.5 Å into the Mo, where heights are negative, to 1.0 Å beyond the interface. The guest wasn't tried on the sites of the TaN or inside that, where it may lie lower. An optimiser of ours then relaxed on r²SCAN's forces the forms that might be lowest, and the forms and saddles of the lowest routes, aiming at 0.03 eV/Å, on 3 k-points and with a Gaussian smearing of 0.25 eV. Those runs had no spin. For some lesser hop it found only a path that stays under the route's top, and no saddle. Hops in which atoms pass from site to site in a ring round the cell were left out. Each relaxed hop was traced from end to end, in steps that move no atom by more than about 1 Å, so a short one may have no points but its ends and its top. No frequencies were calculated. Each energy is a single point on 23 k-points, with a search for lower electronic states, extrapolated from a smearing of 0.15 eV. There the program solves a few k-points and interpolates to the rest, and the search's trials take a coarser mesh. The other methods are such single points on r²SCAN's deciding structures, on 23 k-points, scaled to their own volume of Mo: PBEsol (480 eV, lengths × 0.9932) and RPBE (480 eV, lengths × 1.008). Lengths, charges and moments are r²SCAN's. A route is a chain of hops that carries B on without end, at least partly along the named direction, and its migration barrier is its highest point over that defect's lowest form. Each activation energy counts from the lowest state in its own cell, so where the interface binds the mover it can have a higher one than the crystal and still carry more. An activation energy adds the cost of forming that defect from the lowest state of B in the same cell, with the host's atoms taken from or given to the perfect crystal. B was made to travel only as an interstitial.", "known_errors": "In random cases without a gap, a second search, twice as hard and on another potential, changed the easiest direction's value by 0.03 eV on average (2% of the mean value), and by over 0.1 eV in 4 of 32, and the other direction's by 0.02 eV on average (1% of the mean value), and by over 0.1 eV in 3 of 32. In tests, mostly of metals' grain boundaries, a new search in a cell of about twice the area changed the easiest direction's value by 0.15 eV on average (8% of the mean value), and by over 0.1 eV in 7 of 12, and the other direction's by 0.13 eV on average (6% of the mean value), and by over 0.1 eV in 3 of 11. One ordered boundary or interface at 0 K isn't a real one, which is more disordered and has many routes.", "lab_check": "This sort missed its lab check, of activation energies along wires' interfaces. Differences between liners or caps were off by 0.39 eV, or 128% of their measured size. Real liners and caps are often amorphous, and ours are crystals.", "clean_interface": {"method": "r²SCAN", "surface_cells_of_wire_and_partner": [15, 14], "angle_between_their_shortest_lattice_vectors_deg": 0.4, "wire_strain_percent": 0, "partner_principal_strains_percent": [1.4, -0.7], "wire_thickness_A": 13.5, "partner_thickness_A": 11.0, "wire_atoms_in_a_full_layer": 15, "wire_atoms_added_at_the_interface": 0, "wires_outer_layers": [{"atoms": 15, "spacing_from_the_partners_first_layer_A": 2.37}], "pairs_across_the_interface": {"Mo-N": {"shortest_A": 3.87}, "Mo-Ta": {"shortest_A": 2.72, "within_3.89_A": {"pairs_per_nm2": 53.2, "mean_A": 3.09}}}, "work_of_separation_J_m2": 5.8, "work_of_parting_one_layer_within_the_wire_J_m2": 6.04, "found_by": "learned potentials' searches over translations and the number of the wire's atoms, with the lowest forms relaxed in r²SCAN. The orientation and termination were chosen, and the interface was kept sharp."}, "in_the_perfect_crystal": [{"defect": "B on a site", "searched": {"PET-MAD": {"starts": 5, "forms": 1}, "r²SCAN": {"forms": 1}}, "forms": [{"form": "A", "B": {"neighbours_A": {"Mo": [2.45, 2.46, 2.46, 2.47, 2.63]}, "next_atom_beyond_those_A": 3.0, "Voronoi_volume_A3": 14.9, "from_the_nearest_Mo_site_A": 0.48, "Bader_charge_e": -0.77}, "over_the_lowest_form_eV": {"r²SCAN": 0.0}}], "lowest_form_over_the_lowest_state_of_B_here_eV": {"r²SCAN": 0.35, "PBEsol": 0.19, "RPBE": 0.39}}, {"defect": "B as an interstitial", "searched": {"PET-MAD": {"starts": 18, "forms": 2, "paths": 10}, "r²SCAN": {"forms": 1, "paths": 1}}, "forms": [{"form": "A", "B": {"neighbours_A": {"Mo": [1.98, 1.98, 2.2, 2.2, 2.21, 2.21]}, "next_atom_beyond_those_A": 3.53, "Voronoi_volume_A3": 9.6, "Bader_charge_e": -1.09}, "over_the_lowest_form_eV": {"r²SCAN": 0.0}}], "lowest_form_over_the_lowest_state_of_B_here_eV": {"r²SCAN": 0.0, "PBEsol": 0.0, "RPBE": 0.0}, "main_hops": [{"hop": 1, "between_forms": ["A", "A"], "atoms_that_move_A": [["B", 1.58]], "B_at_the_top": {"neighbours_A": {"Mo": [2.04, 2.04, 2.04, 2.04]}, "next_atom_beyond_those_A": 2.77, "Voronoi_volume_A3": 10.5, "Bader_charge_e": -0.88}, "top_over_its_two_ends_eV": {"r²SCAN": [1.28, 1.28]}, "top_over_the_lowest_form_eV": {"r²SCAN": 1.28}}], "lowest_route_in_any_direction": {"hops_in_a_repeat": 2, "repeat_A": 3.15, "highest_hop": 1, "migration_barrier_eV": {"r²SCAN": 1.28, "PBEsol": 1.24, "RPBE": 1.2}}}], "at_the_interface": [{"defect": "B on a site", "searched": {"PET-MAD": {"starts": 46, "forms": 30}, "r²SCAN": {"forms": 4}}, "forms": [{"form": "A", "B": {"height_A": -0.83, "neighbours_A": {"Mo": [2.33, 2.4, 2.58, 2.66, 2.92], "Ta": [2.49, 2.65, 2.66]}, "next_atom_beyond_those_A": 3.22, "Voronoi_volume_A3": 14.8, "from_the_nearest_Mo_site_A": 0.76, "Bader_charge_e": -0.99}, "over_the_lowest_form_eV": {"r²SCAN": 0.0}}, {"form": "B", "B": {"height_A": -0.79, "neighbours_A": {"Mo": [2.34, 2.36, 2.56, 2.67], "Ta": [2.49, 2.6, 2.63]}, "next_atom_beyond_those_A": 2.98, "Voronoi_volume_A3": 14.8, "from_the_nearest_Mo_site_A": 0.89, "Bader_charge_e": -1.02}, "over_the_lowest_form_eV": {"r²SCAN": 0.04}}, {"form": "C", "B": {"height_A": -0.88, "neighbours_A": {"Mo": [2.32, 2.43, 2.6, 2.64, 2.88], "Ta": [2.5, 2.67, 2.73]}, "next_atom_beyond_those_A": 3.2, "Voronoi_volume_A3": 14.8, "from_the_nearest_Mo_site_A": 0.65, "Bader_charge_e": -0.97}, "over_the_lowest_form_eV": {"r²SCAN": 0.07}}], "lowest_form_over_the_lowest_state_of_B_here_eV": {"r²SCAN": 1.54, "PBEsol": 1.32, "RPBE": 1.43}}, {"defect": "B as an interstitial", "searched": {"PET-MAD": {"starts": 224, "forms": 92, "paths": 1548}, "r²SCAN": {"forms": 23, "paths": 19, "further_tops_looked_at": 36}}, "forms": [{"form": "A", "B": {"height_A": -0.07, "neighbours_A": {"Mo": [2.08, 2.09, 2.2], "Ta": [2.15, 2.16, 2.28]}, "next_atom_beyond_those_A": 3.13, "Voronoi_volume_A3": 10.1, "Bader_charge_e": -1.56}, "over_the_lowest_form_eV": {"r²SCAN": 0.0}}, {"form": "B", "B": {"height_A": -0.08, "neighbours_A": {"Mo": [2.05, 2.12, 2.22], "Ta": [2.14, 2.18, 2.3]}, "next_atom_beyond_those_A": 3.08, "Voronoi_volume_A3": 10.2, "Bader_charge_e": -1.55}, "over_the_lowest_form_eV": {"r²SCAN": 0.03}}, {"form": "C", "B": {"height_A": -0.14, "neighbours_A": {"Mo": [2.05, 2.23, 2.25, 2.62], "Ta": [2.15, 2.19, 2.49]}, "next_atom_beyond_those_A": 3.07, "Voronoi_volume_A3": 10.5, "Bader_charge_e": -1.47}, "over_the_lowest_form_eV": {"r²SCAN": 0.06}}, {"form": "D", "B": {"height_A": -0.07, "neighbours_A": {"Mo": [2.04, 2.12, 2.18], "Ta": [2.12, 2.18, 2.27]}, "next_atom_beyond_those_A": 3.15, "Voronoi_volume_A3": 10.0, "Bader_charge_e": -1.56}, "over_the_lowest_form_eV": {"r²SCAN": 0.21}}, {"form": "E", "B": {"height_A": -0.13, "neighbours_A": {"Mo": [2.02, 2.12, 2.19], "Ta": [2.11, 2.19, 2.3]}, "next_atom_beyond_those_A": 2.83, "Voronoi_volume_A3": 10.0, "Bader_charge_e": -1.39}, "over_the_lowest_form_eV": {"r²SCAN": 0.69}}, {"form": "F", "B": {"height_A": -0.08, "neighbours_A": {"Mo": [2.0, 2.16, 2.18], "Ta": [2.09, 2.23, 2.26]}, "next_atom_beyond_those_A": 3.18, "Voronoi_volume_A3": 10.0, "Bader_charge_e": -1.54}, "over_the_lowest_form_eV": {"r²SCAN": 0.75}}, {"form": "G", "B": {"height_A": -0.13, "neighbours_A": {"Mo": [1.98, 2.16, 2.19], "Ta": [2.07, 2.25, 2.3]}, "next_atom_beyond_those_A": 2.85, "Voronoi_volume_A3": 10.0, "Bader_charge_e": -1.36}, "over_the_lowest_form_eV": {"r²SCAN": 1.18}}, {"form": "H", "B": {"height_A": -0.09, "neighbours_A": {"Mo": [1.97, 2.18, 2.2], "Ta": [2.05, 2.27, 2.27]}, "next_atom_beyond_those_A": 3.16, "Voronoi_volume_A3": 10.0, "Bader_charge_e": -1.49}, "over_the_lowest_form_eV": {"r²SCAN": 1.32}}, {"form": "I", "B": {"height_A": -0.13, "neighbours_A": {"Mo": [1.94, 2.2, 2.2], "Ta": [2.04, 2.3, 2.31]}, "next_atom_beyond_those_A": 2.86, "Voronoi_volume_A3": 10.1, "Bader_charge_e": -1.33}, "over_the_lowest_form_eV": {"r²SCAN": 1.73}}, {"form": "J", "B": {"height_A": -0.1, "neighbours_A": {"Mo": [1.94, 2.2, 2.24], "Ta": [2.04, 2.28, 2.32]}, "next_atom_beyond_those_A": 3.11, "Voronoi_volume_A3": 10.2, "Bader_charge_e": -1.43}, "over_the_lowest_form_eV": {"r²SCAN": 1.94}}], "lowest_form_over_the_lowest_state_of_B_here_eV": {"r²SCAN": 0.0, "PBEsol": 0.0, "RPBE": 0.0}, "main_hops": [{"hop": 1, "between_forms": ["B", "D"], "atoms_that_move_A": [["B", 2.93]], "B_at_the_top": {"height_A": -0.11, "neighbours_A": {"Mo": [1.98, 2.14], "Ta": [2.05, 2.21]}, "next_atom_beyond_those_A": 2.64, "Voronoi_volume_A3": 11.3, "Bader_charge_e": -1.23}, "top_over_its_two_ends_eV": {"r²SCAN": [2.36, 2.19]}, "top_over_the_lowest_form_eV": {"r²SCAN": 2.4}}, {"hop": 2, "between_forms": ["H", "G"], "atoms_that_move_A": [["B", 1.46]], "B_at_the_top": {"height_A": -0.15, "neighbours_A": {"Mo": [2.02, 2.04], "Ta": [2.13, 2.13]}, "next_atom_beyond_those_A": 2.63, "Voronoi_volume_A3": 10.8, "Bader_charge_e": -1.27}, "top_over_its_two_ends_eV": {"r²SCAN": [1.18, 1.33]}, "top_over_the_lowest_form_eV": {"r²SCAN": 2.51}}, {"hop": 3, "between_forms": ["F", "I"], "atoms_that_move_A": [["B", 1.48]], "B_at_the_top": {"height_A": -0.16, "neighbours_A": {"Mo": [2.0, 2.06], "Ta": [2.09, 2.17]}, "next_atom_beyond_those_A": 2.63, "Voronoi_volume_A3": 10.9, "Bader_charge_e": -1.26}, "top_over_its_two_ends_eV": {"r²SCAN": [1.85, 0.87]}, "top_over_the_lowest_form_eV": {"r²SCAN": 2.6}}, {"hop": 4, "between_forms": ["E", "J"], "atoms_that_move_A": [["B", 1.45]], "B_at_the_top": {"height_A": -0.13, "neighbours_A": {"Mo": [1.97, 2.11], "Ta": [2.1, 2.18]}, "next_atom_beyond_those_A": 2.6, "Voronoi_volume_A3": 11.0, "Bader_charge_e": -1.27}, "top_over_its_two_ends_eV": {"r²SCAN": [1.92, 0.67]}, "top_over_the_lowest_form_eV": {"r²SCAN": 2.6}}], "lowest_route_along_[-111]": {"hops_in_a_repeat": 10, "repeat_A": {"[-111]": 13.64, "[1-12]": 7.72}, "highest_hop": 4, "migration_barrier_eV": {"r²SCAN": 2.6, "PBEsol": 2.5, "RPBE": 2.43}}, "lowest_route_along_[1-12]": {"hops_in_a_repeat": 10, "repeat_A": {"[-111]": 13.64, "[1-12]": 7.72}, "highest_hop": 4, "migration_barrier_eV": {"r²SCAN": 2.6, "PBEsol": 2.5, "RPBE": 2.43}}}], "result": {"in the perfect crystal": {"carried_in_r²SCAN_by": "B as an interstitial", "activation_energy_eV": {"r²SCAN": 1.28, "PBEsol": 1.24, "RPBE": 1.2}}, "along [-111]": {"carried_in_r²SCAN_by": "B as an interstitial", "activation_energy_eV": {"r²SCAN": 2.6, "PBEsol": 2.5, "RPBE": 2.43}}, "along [1-12]": {"carried_in_r²SCAN_by": "B as an interstitial", "activation_energy_eV": {"r²SCAN": 2.6, "PBEsol": 2.5, "RPBE": 2.43}}, "segregation_energy_eV_negative_if_bound": {"r²SCAN": -2.0, "PBEsol": -1.9, "RPBE": -1.8}, "easiest_top_over_the_lowest_state_in_the_perfect_crystal_eV": {"r²SCAN": 0.6, "PBEsol": 0.61, "RPBE": 0.63}, "easiest_direction_less_the_perfect_crystal_eV": {"r²SCAN": 1.32, "PBEsol": 1.27, "RPBE": 1.23}, "agreement": "The methods agree on the sign. In r²SCAN, PBEsol and RPBE the activation energy is higher along the interface. They span 0.09 eV, or 7% of the largest.", "with_the_segregation_energy_counted": {"about": "That difference plus the segregation energy is the change in the activation energy of the flux of B, while it's dilute and in equilibrium with the perfect crystal. A strongly bound one soon fills its sites, and then gains less.", "easiest_direction_less_the_perfect_crystal_eV": {"r²SCAN": -0.68, "PBEsol": -0.63, "RPBE": -0.57}, "agreement": "The methods agree on the sign. In r²SCAN, PBEsol and RPBE that flux has a lower activation energy along the interface. They span 0.11 eV, or 16% of the largest."}, "second_code": "On the same structures and the relaxations' k-points, r²SCAN gives the easiest route a migration barrier of 2.58 eV in our DFT code and 2.60 eV in VASP, 0% apart.", "log10_rates": {"about": "The common logarithm of (kT/h) exp(−E/kT), per second, with that activation energy as E. The prefactor is assumed, and entropies and correlation are left out, so it may be off by a few powers of ten.", "at_100_C": {"easiest direction": {"r²SCAN": -22.2, "PBEsol": -20.9, "RPBE": -19.9, "spread": 2.3}, "perfect crystal": {"r²SCAN": -4.4, "PBEsol": -3.9, "RPBE": -3.3, "spread": 1.1}}, "at_400_C": {"easiest direction": {"r²SCAN": -6.3, "PBEsol": -5.6, "RPBE": -5.0, "spread": 1.3}, "perfect crystal": {"r²SCAN": 3.6, "PBEsol": 3.9, "RPBE": 4.2, "spread": 0.6}}}}, "structures": {"of": "B as an interstitial, at the interface, relaxed in r²SCAN", "cell_A": [[0.0, 7.7175, 0.0], [-13.6428, 0.0, 0.0], [-0.8689, -1.413, 24.5561]], "interface_at_z_A": 12.28, "symbols": "Mo Mo Mo Mo Mo Mo Mo Mo Mo Mo Mo Mo Mo Mo Mo N N N N N N N N N N N N N N Ta Ta Ta Ta Ta Ta Ta Ta Ta Ta Ta Ta Ta Ta Mo Mo Mo Mo Mo Mo Mo Mo Mo Mo Mo Mo Mo Mo Mo Mo Mo Mo Mo Mo Mo Mo Mo Mo Mo Mo Mo Mo Mo Mo Mo Mo Mo Mo Mo Mo Mo Mo Mo Mo Mo Mo Mo Mo Mo Mo Mo Mo Mo Mo Mo Mo Mo Mo Mo Mo Mo Mo Mo Mo Mo Mo Mo Mo Mo Mo Mo Mo Mo Mo Mo Mo Mo Mo Mo Ta Ta Ta Ta Ta Ta Ta Ta Ta Ta Ta Ta Ta Ta N N N N N N N N N N N N N N Ta Ta Ta Ta Ta Ta Ta Ta Ta Ta Ta Ta Ta Ta N N N N N N N N N N N N N N Ta Ta Ta Ta Ta Ta Ta Ta Ta Ta Ta Ta Ta Ta B", "lowest_form_A": [[1.03, -1.68, 24.53], [0.11, -6.86, 24.51], [-0.8, -4.3, 24.51], [3.75, -1.59, 24.49], [2.85, -6.74, 24.52], [1.95, -4.21, 24.54], [6.5, -1.71, 24.45], [5.58, -6.8, 24.46], [4.66, -4.19, 24.46], [9.23, -1.82, 24.5], [8.32, -6.94, 24.47], [7.41, -4.33, 24.46], [11.92, -1.76, 24.55], [11.88, -5.52, 0.0], [10.12, -4.39, 24.54], [12.66, -4.96, 20.65], [9.75, -4.38, 20.65], [6.84, -3.89, 20.66], [3.92, -3.42, 20.68], [0.98, -2.83, 20.67], [11.69, -2.18, 20.65], [8.79, -1.64, 20.65], [5.87, -8.88, 20.66], [2.94, -8.38, 20.68], [0.0, -7.75, 20.65], [10.72, -7.13, 20.65], [7.82, -6.62, 20.65], [4.9, -6.15, 20.67], [1.96, -5.61, 20.68], [12.35, -6.58, 22.11], [9.42, -5.96, 22.14], [6.52, -5.57, 22.13], [3.61, -5.16, 22.14], [0.66, -4.51, 22.12], [11.37, -3.78, 22.12], [8.45, -3.24, 22.14], [5.56, -2.87, 22.14], [2.63, -2.4, 22.14], [-0.32, -1.69, 22.12], [10.4, -8.71, 22.13], [7.48, -8.26, 22.13], [4.59, -7.88, 22.14], [1.64, -7.33, 22.13], [0.98, -1.58, 2.21], [0.07, -6.74, 2.21], [12.81, -4.18, 2.2], [3.72, -1.56, 2.16], [2.8, -6.71, 2.18], [1.89, -4.14, 2.19], [6.44, -1.57, 2.13], [5.53, -6.71, 2.14], [4.63, -4.13, 2.15], [9.16, -1.6, 2.14], [8.25, -6.74, 2.13], [7.34, -4.15, 2.13], [11.9, -1.61, 2.18], [10.98, -6.76, 2.17], [10.07, -4.18, 2.16], [0.06, -2.87, 4.4], [12.79, -0.3, 4.4], [11.88, -5.45, 4.39], [2.8, -2.87, 4.4], [1.89, -0.3, 4.4], [0.98, -5.44, 4.4], [5.52, -2.86, 4.38], [4.61, -0.29, 4.38], [3.71, -5.44, 4.39], [8.24, -2.88, 4.37], [7.33, -0.3, 4.37], [6.42, -5.44, 4.37], [10.97, -2.88, 4.39], [10.06, -0.31, 4.38], [9.15, -5.45, 4.37], [12.79, -4.16, 6.62], [11.88, -1.59, 6.61], [10.97, -6.74, 6.6], [1.89, -4.16, 6.63], [0.98, -1.59, 6.62], [0.06, -6.74, 6.62], [4.61, -4.15, 6.63], [3.7, -1.58, 6.63], [2.79, -6.72, 6.63], [7.32, -4.16, 6.61], [6.41, -1.59, 6.62], [5.51, -6.73, 6.63], [10.05, -4.17, 6.6], [9.14, -1.6, 6.6], [8.23, -6.74, 6.61], [11.88, -5.47, 8.82], [10.96, -2.9, 8.8], [10.06, -8.04, 8.81], [0.97, -5.44, 8.84], [0.05, -2.87, 8.82], [12.8, -8.03, 8.8], [3.7, -5.43, 8.87], [2.8, -2.86, 8.86], [1.88, -8.0, 8.85], [6.41, -5.45, 8.87], [5.5, -2.86, 8.87], [4.6, -8.0, 8.87], [9.12, -5.5, 8.8], [8.22, -2.91, 8.82], [7.3, -8.03, 8.84], [10.96, -6.83, 11.03], [10.04, -4.3, 10.97], [9.01, -1.58, 10.94], [0.06, -6.75, 11.07], [12.81, -4.23, 11.07], [11.86, -1.66, 11.04], [2.79, -6.62, 11.08], [1.89, -4.08, 11.06], [0.99, -1.55, 11.04], [5.52, -6.7, 11.12], [4.61, -4.1, 11.12], [3.69, -1.49, 11.11], [8.24, -6.79, 11.07], [7.34, -4.22, 11.09], [6.4, -1.6, 11.11], [12.36, -6.63, 13.49], [9.41, -5.95, 13.45], [6.51, -5.52, 13.45], [3.62, -5.14, 13.45], [0.69, -4.56, 13.48], [11.45, -3.87, 13.55], [8.45, -3.22, 13.45], [5.54, -2.82, 13.45], [2.64, -2.4, 13.45], [-0.3, -1.71, 13.48], [10.38, -0.94, 13.51], [7.47, -8.21, 13.45], [4.58, -7.84, 13.45], [1.66, -7.35, 13.47], [12.7, -5.0, 14.98], [9.76, -4.38, 14.96], [6.85, -3.87, 14.93], [3.93, -3.4, 14.92], [1.0, -2.84, 14.92], [11.71, -2.2, 14.96], [8.79, -1.62, 14.94], [5.87, -1.15, 14.93], [2.95, -8.38, 14.92], [0.02, -7.78, 14.94], [10.74, -7.12, 14.98], [7.82, -6.6, 14.94], [4.9, -6.14, 14.93], [1.98, -5.62, 14.92], [12.36, -6.64, 16.37], [9.43, -6.06, 16.36], [6.51, -5.54, 16.35], [3.59, -5.04, 16.35], [0.68, -4.47, 16.36], [11.39, -3.87, 16.38], [8.46, -3.31, 16.35], [5.54, -2.8, 16.35], [2.62, -2.28, 16.35], [-0.31, -1.7, 16.36], [10.41, -1.1, 16.37], [7.48, -8.28, 16.35], [4.57, -7.78, 16.35], [1.65, -7.24, 16.36], [12.69, -4.99, 17.81], [9.76, -4.41, 17.8], [6.84, -3.89, 17.8], [3.92, -3.38, 17.8], [0.99, -2.81, 17.8], [11.71, -2.21, 17.8], [8.78, -1.66, 17.8], [5.86, -1.15, 17.8], [2.94, -8.34, 17.8], [0.02, -7.76, 17.8], [10.73, -7.17, 17.8], [7.81, -6.63, 17.8], [4.89, -6.12, 17.8], [1.97, -5.58, 17.8], [12.36, -6.63, 19.24], [9.43, -6.06, 19.24], [6.51, -5.55, 19.24], [3.59, -5.04, 19.25], [0.66, -4.46, 19.24], [11.38, -3.86, 19.24], [8.46, -3.31, 19.24], [5.54, -2.81, 19.24], [2.61, -2.28, 19.24], [-0.31, -1.69, 19.24], [10.4, -8.82, 19.24], [7.48, -8.29, 19.24], [4.56, -7.79, 19.24], [1.64, -7.24, 19.24], [10.27, -2.65, 12.21]], "top_of_the_easiest_route_A": [[1.03, -1.68, 24.53], [0.11, -6.86, 24.51], [-0.8, -4.3, 24.51], [3.75, -1.59, 24.49], [2.85, -6.74, 24.52], [1.95, -4.21, 24.54], [6.5, -1.71, 24.45], [5.58, -6.8, 24.46], [4.66, -4.19, 24.46], [9.23, -1.82, 24.5], [8.32, -6.94, 24.47], [7.41, -4.33, 24.46], [11.92, -1.76, 24.55], [11.88, -5.52, 0.0], [10.12, -4.39, 24.54], [12.66, -4.96, 20.65], [9.75, -4.38, 20.65], [6.84, -3.89, 20.66], [3.92, -3.42, 20.68], [0.98, -2.83, 20.67], [11.69, -2.18, 20.65], [8.79, -1.64, 20.65], [5.87, -8.88, 20.66], [2.94, -8.38, 20.68], [0.0, -7.75, 20.65], [10.72, -7.13, 20.65], [7.82, -6.62, 20.65], [4.9, -6.15, 20.67], [1.96, -5.61, 20.68], [12.35, -6.58, 22.11], [9.42, -5.96, 22.14], [6.52, -5.57, 22.13], [3.61, -5.16, 22.14], [0.66, -4.51, 22.12], [11.37, -3.78, 22.12], [8.45, -3.24, 22.14], [5.56, -2.87, 22.14], [2.63, -2.4, 22.14], [-0.32, -1.69, 22.12], [10.4, -8.71, 22.13], [7.48, -8.26, 22.13], [4.59, -7.88, 22.14], [1.64, -7.33, 22.13], [0.98, -1.57, 2.2], [0.07, -6.73, 2.2], [12.8, -4.16, 2.19], [3.72, -1.55, 2.16], [2.8, -6.7, 2.17], [1.89, -4.13, 2.19], [6.44, -1.56, 2.13], [5.53, -6.7, 2.14], [4.63, -4.12, 2.15], [9.15, -1.59, 2.14], [8.25, -6.73, 2.13], [7.34, -4.15, 2.12], [11.89, -1.6, 2.18], [10.97, -6.75, 2.17], [10.06, -4.17, 2.16], [0.05, -2.85, 4.38], [12.78, -0.28, 4.39], [11.87, -5.43, 4.38], [2.8, -2.85, 4.39], [1.89, -0.28, 4.39], [0.97, -5.42, 4.38], [5.52, -2.85, 4.38], [4.62, -0.27, 4.38], [3.71, -5.42, 4.39], [8.23, -2.86, 4.36], [7.32, -0.28, 4.37], [6.42, -5.42, 4.37], [10.96, -2.86, 4.37], [10.04, -0.29, 4.37], [9.14, -5.44, 4.36], [12.77, -4.13, 6.58], [11.85, -1.56, 6.58], [10.94, -6.71, 6.59], [1.87, -4.12, 6.59], [0.96, -1.55, 6.59], [0.05, -6.71, 6.59], [4.61, -4.14, 6.62], [3.7, -1.54, 6.62], [2.79, -6.7, 6.61], [7.32, -4.14, 6.62], [6.41, -1.56, 6.63], [5.51, -6.71, 6.64], [10.03, -4.14, 6.59], [9.13, -1.57, 6.6], [8.23, -6.72, 6.61], [11.85, -5.42, 8.77], [10.94, -2.86, 8.79], [10.04, -8.02, 8.82], [0.92, -5.43, 8.73], [-0.02, -2.78, 8.74], [12.75, -7.98, 8.78], [3.68, -5.39, 8.86], [2.81, -2.78, 8.77], [1.87, -7.95, 8.85], [6.43, -5.45, 8.86], [5.52, -2.83, 8.86], [4.59, -7.97, 8.9], [9.13, -5.45, 8.83], [8.22, -2.88, 8.84], [7.32, -8.01, 8.86], [10.94, -6.75, 11.02], [10.03, -4.21, 11.03], [9.14, -1.66, 11.04], [0.04, -6.6, 11.02], [12.67, -4.12, 11.04], [11.84, -1.55, 11.06], [2.76, -6.51, 11.11], [1.6, -3.91, 10.71], [0.92, -1.37, 11.03], [5.52, -6.74, 11.13], [4.73, -4.18, 11.05], [3.64, -1.53, 11.14], [8.25, -6.83, 11.08], [7.38, -4.23, 11.1], [6.42, -1.63, 11.12], [12.37, -6.63, 13.46], [9.44, -5.97, 13.46], [6.54, -5.55, 13.46], [3.7, -5.25, 13.6], [0.76, -4.54, 13.42], [11.39, -3.83, 13.48], [8.46, -3.23, 13.46], [5.55, -2.86, 13.46], [2.59, -2.32, 13.56], [-0.32, -1.75, 13.48], [10.4, -1.03, 13.46], [7.48, -8.24, 13.46], [4.59, -7.91, 13.47], [1.66, -7.34, 13.46], [12.7, -4.99, 14.91], [9.76, -4.39, 14.94], [6.86, -3.89, 14.94], [3.94, -3.41, 14.97], [0.99, -2.85, 14.94], [11.7, -2.2, 14.94], [8.8, -1.64, 14.94], [5.89, -1.17, 14.95], [2.96, -8.38, 14.96], [0.02, -7.78, 14.92], [10.73, -7.15, 14.93], [7.83, -6.62, 14.94], [4.96, -6.17, 15.0], [1.99, -5.63, 14.94], [12.36, -6.64, 16.35], [9.44, -6.07, 16.35], [6.53, -5.56, 16.37], [3.6, -5.04, 16.4], [0.67, -4.48, 16.35], [11.39, -3.88, 16.35], [8.47, -3.32, 16.36], [5.55, -2.82, 16.37], [2.62, -2.29, 16.39], [-0.31, -1.7, 16.36], [10.41, -1.11, 16.35], [7.5, -8.3, 16.36], [4.58, -7.8, 16.38], [1.64, -7.24, 16.36], [12.69, -4.99, 17.79], [9.77, -4.42, 17.8], [6.85, -3.9, 17.81], [3.92, -3.38, 17.82], [0.99, -2.82, 17.8], [11.71, -2.22, 17.8], [8.79, -1.67, 17.8], [5.87, -1.16, 17.81], [2.94, -8.34, 17.81], [0.02, -7.76, 17.8], [10.74, -7.18, 17.79], [7.82, -6.64, 17.8], [4.9, -6.14, 17.82], [1.96, -5.58, 17.81], [12.36, -6.64, 19.23], [9.43, -6.07, 19.24], [6.52, -5.55, 19.25], [3.59, -5.04, 19.26], [0.66, -4.47, 19.24], [11.38, -3.87, 19.24], [8.46, -3.32, 19.24], [5.54, -2.82, 19.25], [2.61, -2.29, 19.26], [-0.31, -1.69, 19.24], [10.41, -8.82, 19.24], [7.49, -8.29, 19.24], [4.57, -7.79, 19.25], [1.64, -7.24, 19.25], [2.95, -3.93, 12.15]]}, "run_times": ["search for forms and paths on the learned potential PET-MAD, 18 runs (128 to 189 atoms): 3 to 2,591 s each on 8 vCPUs (AMD EPYC, Intel Xeon).", "search for forms and paths on the learned potential PET-MAD (189 atoms): 5,986 s on 16 vCPUs (Intel Xeon).", "force constants on the learned potential PET-MAD, from which DFT's optimiser starts, 17 runs (188 to 189 atoms): 49 to 266 s each on 8 vCPUs (AMD EPYC, Intel Xeon).", "r²SCAN relaxations of forms, paths and saddles in our DFT code, 22 runs (188 to 189 atoms): 26 to 219 s each on one H100.", "r²SCAN single point, with a search for lower electronic states, in our DFT code, 20 runs (128 to 189 atoms): 34 to 72 s each on one H100.", "PBEsol stresses of the perfect crystal, for its lattice, in our DFT code (1 atoms): 5 s on 16 vCPUs (AMD EPYC).", "PBEsol single point, with a search for lower electronic states, in our DFT code, 9 runs (128 to 189 atoms): 28 to 32 s each on one H100.", "RPBE stresses of the perfect crystal, for its lattice, in our DFT code (1 atoms): 4 s on 16 vCPUs (AMD EPYC).", "RPBE single point, with a search for lower electronic states, in our DFT code, 9 runs (128 to 189 atoms): 18 to 42 s each on one H100.", "r²SCAN single point, with a search for lower electronic states, in our DFT code (188 atoms): 62 s on one H200.", "PBEsol single point, with a search for lower electronic states, in our DFT code (188 atoms): 27 s on one H200.", "RPBE single point, with a search for lower electronic states, in our DFT code (188 atoms): 40 s on one H200.", "r²SCAN relaxations of forms, paths and saddles in our DFT code, 3 runs (128 to 129 atoms): 815 to 1,169 s each on 8 vCPUs (Intel Xeon).", "r²SCAN single point, with a search for lower electronic states, in our DFT code (128 atoms): 387 s on 16 vCPUs (AMD EPYC).", "PBEsol single point, with a search for lower electronic states, in our DFT code (128 atoms): 217 s on 16 vCPUs (AMD EPYC).", "RPBE single point, with a search for lower electronic states, in our DFT code (128 atoms): 160 s on 16 vCPUs (AMD EPYC)."]}